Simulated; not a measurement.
{"material": "amorphous Zr₇₀Al₃₀ oxide", "nominal_atomic_percent": {"Al": 10.53, "O": 64.91, "Zr": 24.56}, "how_its_cells_were_made": "The learned potential PET-MAD-S 1.6 cooled 6 melts of about 98 atoms (starting temperature 3600 to 3900 K) at 80 to 87 K/ps, with its pressure corrected to DFT's, to 45% of their starting temperature, and then to 300 K in a few ps. VASP, in r²SCAN+rVV10 without spin, then relaxed each glass's atoms and volume at 0 K. Springs kept the hot anions from pairing. So fast a quench leaves more disorder than a real glass has, and the composition may really crystallise or unmix.", "cell": "Number 5 of 6. One cell's values scatter about the glass's.", "atoms_in_the_cell": {"Al": 12, "O": 66, "Zr": 24}, "structure": {"method": "A learned potential's quench, last relaxed in r²SCAN+rVV10 by our DFT code.", "cubic_cell_side_angstrom": 10.629, "positions_angstrom": {"Al": [[5.27, 4.95, 3.99], [1.53, 8.84, 7.82], [0.93, 9.77, 2.28], [5.72, 2.67, 5.78], [6.34, 10.49, 3.96], [8.74, 0.34, 1.01], [8.96, 2.93, 0.26], [6.99, 4.91, 1.64], [2.31, 7.23, 1.35], [3.2, 0.29, 9.43], [9.04, 9.17, 3.97], [10.23, 8.22, 10.56]], "O": [[1.9, 1.49, 5.14], [7.89, 7.24, 6.05], [9.5, 1.53, 6.92], [8.2, 7.64, 8.81], [3.54, 1.18, 7.94], [7.79, 9.95, 2.98], [0.81, 8.3, 1.25], [4.98, 2.81, 10.0], [1.24, 4.78, 8.08], [4.4, 3.55, 6.82], [8.64, 10.07, 8.2], [1.59, 0.72, 10.01], [5.45, 8.78, 3.4], [6.65, 2.4, 7.28], [2.65, 5.61, 2.17], [0.18, 5.86, 4.22], [3.58, 2.32, 1.59], [2.23, 6.17, 10.47], [6.01, 8.83, 0.85], [10.51, 0.4, 1.56], [10.55, 3.45, 0.81], [5.69, 3.66, 1.86], [2.21, 7.2, 7.95], [3.5, 8.2, 0.38], [0.46, 8.06, 6.47], [4.32, 0.23, 0.15], [6.42, 3.85, 4.69], [2.63, 6.31, 5.0], [9.02, 3.84, 5.38], [5.17, 0.67, 2.8], [7.03, 5.24, 8.05], [3.79, 3.87, 3.98], [1.57, 2.85, 2.97], [9.51, 4.07, 9.08], [9.85, 5.79, 6.78], [2.38, 0.18, 2.33], [9.34, 1.4, 10.11], [4.5, 5.78, 7.8], [6.08, 10.42, 8.15], [8.8, 9.17, 0.44], [1.0, 10.41, 7.12], [10.12, 6.46, 10.26], [5.34, 6.32, 5.12], [4.85, 5.39, 10.21], [7.06, 0.44, 0.18], [3.26, 9.71, 5.14], [0.96, 2.31, 7.91], [4.53, 8.18, 6.62], [4.4, 1.51, 5.42], [5.69, 7.86, 8.93], [2.89, 8.22, 2.8], [2.28, 3.49, 10.52], [5.84, 6.03, 2.62], [9.8, 1.62, 4.14], [3.15, 9.39, 8.51], [8.95, 9.77, 5.64], [8.61, 7.54, 3.5], [0.13, 9.57, 3.84], [8.19, 2.03, 1.75], [0.2, 8.97, 9.05], [6.18, 10.01, 5.67], [8.24, 4.7, 2.96], [1.31, 4.02, 5.78], [7.55, 6.45, 0.79], [7.61, 4.06, 0.13], [7.03, 1.43, 4.78]], "Zr": [[8.93, 5.8, 4.74], [1.4, 1.95, 1.1], [0.16, 0.46, 5.32], [3.89, 7.87, 4.63], [8.23, 2.76, 3.77], [3.8, 7.13, 9.23], [7.51, 0.59, 6.85], [10.16, 3.65, 7.12], [9.24, 8.28, 7.18], [0.8, 4.8, 10.0], [5.44, 4.06, 8.51], [3.35, 1.72, 3.59], [6.98, 9.31, 9.64], [3.83, 4.33, 0.9], [6.02, 6.87, 6.99], [4.21, 9.5, 1.74], [5.67, 1.74, 0.89], [6.98, 7.8, 2.22], [8.28, 5.74, 9.62], [1.27, 6.13, 6.52], [2.65, 2.54, 6.72], [10.53, 0.62, 8.66], [4.39, 10.22, 6.74], [1.8, 4.69, 3.8]]}}, "density": {"method": "The volume that VASP's r²SCAN+rVV10 gave after the learned potential's quench.", "known_error": "It was 4% from the measured density (root mean square) in 45 oxide glasses and dense films.", "g_per_cm3": 4.94}, "thermal_conductivity": {"method": "Calculated by the harmonic theory of Allen and Feldman, in r²SCAN+rVV10 without spin, by our plane-wave PAW DFT code. That relaxed the cell's atoms again at its volume, to 0.003 eV/Å, and found its force constants by perturbation theory, at 500 eV and Γ. They were interpolated to 4×4×4 wavevectors, with the long-ranged forces of the Born charges. A mode's diffusivity sums its couplings to the others by the heat flux, and we gave that sum's delta function a Gaussian's standard deviation of 1.2 meV, which is four spacings of the lower half of the modes. The modes have Bose–Einstein statistics, and the structure is frozen at every temperature. Anharmonicity, the long free paths of sound waves, any electrons' heat and a film's interfaces are left out.", "known_error": "It usually reads low, and it failed its check on films. For about 55 bulk oxide glasses at room temperature, it gave a median 0.8 of the measured value, and 0.65 to 1.1 for eight in ten. About a quarter of those were measured as diffusivities, which we multiplied by our own heat capacities. For 19 oxide and nitride films the median was 0.8 too, but that range was 0.5 to 1.6, and it predicted the changes between one laboratory's films no better than assuming none. In–Zn and In–Ga–Zn oxides read 0.45 to 0.75, and no oxide of Hf or Zr could be checked. Other temperatures are nearly unchecked, and the cold values can be much lower still, as Si₃N₄'s was at 100 K.", "cautions": ["Some of these results are doubtful; see the notes after them."], "at_300_k_w_per_m_k": 1.1, "along_x_y_and_z_at_300_k_w_per_m_k": [1.07, 1.18, 1.04], "by_temperature_w_per_m_k": {"100 K": 0.493, "150 K": 0.717, "200 K": 0.886, "250 K": 1.01, "300 K": 1.1, "400 K": 1.21, "500 K": 1.27, "600 K": 1.31}, "notes_on_the_results": {"cautions": ["In this cell, some interpolated modes away from Γ are imaginary, and are left out.", "In this cell, halving or doubling the Gaussian changes the value at 100 K by 16%."]}}, "dielectric_response": {"method": "Perturbation theory in r²SCAN+rVV10 by our DFT code, on a shifted 2×2×2 mesh, with the ions' part from the harmonic modes at Γ. One soft mode can dominate that part in a cell.", "known_error": "These weren't themselves checked against measurements. In 356 oxide cells both constants were a median 2% above those of a method in VASP, whose static constant erred by about 25% against measured oxides. That one was 1.6 to 1.8 times too high for five of nine films with much La or Zr, and only 0.4 to 0.6 of the four highest measured constants, those of Nb₂O₅, SrTa₂O₆, LaLuO₃ and a bismuth borate.", "electronic_dielectric_constant": 4.2, "static_dielectric_constant": 45.7, "mean_born_charges_e": {"Al": 3.02, "O": -2.37, "Zr": 5.01}}, "run_times": ["r²SCAN+rVV10 relaxation, perturbation theory with a field and Allen–Feldman sums in our DFT code (102 atoms): 477 s on 16 vCPUs (AMD EPYC)."]}